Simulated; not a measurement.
{"formula": "FeAl2O4", "space_group": "Fd-3m", "property": "relaxed structure and ground state", "method": {"name": "PBEsol", "program": "dft", "in_general": "The crystal is relaxed with density functional theory in a plane-wave PAW code, using PBEsol, a GGA functional, with spin. DFT starts from a learned potential's guess (PET-MAD or PET-OMat) where that lies near the starting structure, and from the starting structure too where the guess goes far. A few collinear magnetic orders are tried wherever a moment survives, and the relaxation keeps the starting symmetry unless such an order lowers it. All this is at 0 K, for perfectly ordered crystals, without zero-point energy, spin–orbit coupling, a Hubbard U or long-range dispersion forces.", "caveats": ["The ground state's runs didn't search the filling of the open d or f shell, so a state of lower energy, perhaps with a gap, may have been missed."]}, "caution": "Some of these results are doubtful; see the notes after them.", "structure": {"origin_choice": 2, "cell": {"a": 8.129}, "sites": [["Fe", "8a", 0.125, 0.125, 0.125], ["Al", "16d", 0.5, 0.5, 0.5], ["O", "32e", 0.2646, 0.2646, 0.2646]], "relaxed_in": "PBEsol", "starting_structure": "a calculated one from the Materials Project", "before_relaxation": {"space_group": "Fd-3m", "origin_choice": 2, "cell": {"a": 8.127}, "sites": [["Fe", "8a", 0.125, 0.125, 0.125], ["Al", "16d", 0.5, 0.5, 0.5], ["O", "32e", 0.2652, 0.2652, 0.2652]]}}, "values": {"volume_Å3_per_atom": 9.59, "density_g_per_cm3": 4.3, "formation_energy_eV_per_atom": -2.432, "band_gap_eV": 0.0, "magnetic_order": "antiferromagnetic", "net_spin_moment_μB_per_formula_unit": 0.0, "largest_atomic_spin_moment_μB": 3.11}, "notes_on_the_results": {"notes": ["Relaxed FeAl₂O₄: space group Fd-3m, 14 atoms in the primitive cell, 9.59 Å³ per atom, 4.30 g/cm³", "Neighbours: Fe has 4 O at 1.97 Å [FeO₄ tetrahedron]. Al has 6 O at 1.92 Å [AlO₆ octahedron, angles 83 to 97°]. O has 3 Al at 1.92 Å and 1 Fe at 1.97 Å. The shortest Al–Al distance is 2.87 Å, Fe–Al 3.37 Å and Fe–Fe 3.52 Å.", "Formation energy: −2.432 eV per atom, from hcp Fe (space group P6_3/mmc, antiferromagnetic in PBEsol, unlike the real metal; PBEsol puts this form 37 meV per atom lower than bcc Fe), fcc Al (space group Fm-3m) and O₂ molecules.", "Magnetism: antiferromagnetic, with no net moment. Spins are opposed in all of the Fe–Fe pairs at 3.52 Å. The spins form alternating (100) layers, 2.0 Å apart. The moments within atomic spheres, whose radii are about 0.4 of each atom's shortest bond and so grow with it, are Fe ±3.11, O ±0.07 μB.", "This is the lowest state found from 14 collinear starts. On the structure relaxed from parallel spins, rougher runs with fewer k-points give the states these energies in meV per Fe, by the share of Fe–Fe pairs that are opposed: this order (all at 3.52 Å), −37; 3/4 at 3.52 Å, −21; half at 3.52 Å, −2.0; 1/4 at 3.52 Å, −0.8; parallel, 0. With the full k-points, and relaxed only where that promised a gain, this state lies 37 meV per Fe below parallel spins. Relaxing this order promised next to no gain, so its structure is the one to which the parallel start relaxed. The list leaves out the state without moments, which lies at +1976.", "The Fe ions lie on a symmetry axis with their d level partly filled. Uniform strains that split it led to no clearly lower state, but no run started from a Jahn–Teller distortion that alternates from ion to ion. So PBEsol could have missed a gap that needs such a distortion, or an order of the orbitals or charges.", "Band gap (PBEsol): none, so it is a metal. The density of states at the Fermi level, averaged over about 0.1 eV, is 1.13 per eV per atom."]}, "run_times": {"this_calculation": ["PBEsol single point, 23 runs: from 2 s (14 atoms, 5×5×5 k-mesh, light settings) to 29 s (14 atoms, 9×9×9 k-mesh, spin-polarised) on 4 vCPUs, summing to 3.9 min.", "PBEsol relaxation (14 atoms, 7×7×7 k-mesh, spin-polarised, 6 steps): 15 s on 16 vCPUs (AMD EPYC).", "PBEsol single point with band energies (14 atoms, 9×9×9 k-mesh, bands at 72 k-points, spin-polarised): 13 s on 16 vCPUs (AMD EPYC).", "Together these used 23 vCPU-minutes."]}}